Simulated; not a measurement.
{"formula": "Ca2CoNbO6", "space_group": "P2_1/m", "property": "band gap", "method": {"name": "HSE06, without phonons or spin–orbit coupling", "program": "dft", "known_error": "In our tests on 44 magnetic insulators of 3d metals, HSE06 missed the measured gap, mostly an edge of absorption, by 0.7 eV on average, and was usually too wide."}, "notes": ["Whether the gap is direct is judged in the zone of the magnetic cell, which is twice as large as the crystal's primitive cell and folds its bands.", "Excitations within a partly filled d shell can absorb light far below this gap.", "The remaining notes are on the crystal's structure and ground state.", "r²SCAN+U can choose the wrong magnetic order, or give one to a crystal that really has none."], "structure": {"cell": {"a": 5.434, "b": 7.622, "c": 5.605, "beta": 90.24}, "sites": [["Ca", "2e", 0.014, 0.25, 0.4367], ["Ca", "2e", 0.4875, 0.25, 0.9561], ["Co", "2a", 0, 0, 0], ["Nb", "2d", 0.5, 0, 0.5], ["O", "2e", 0.5975, 0.25, 0.531], ["O", "2e", 0.9186, 0.25, 0.0206], ["O", "4f", 0.2102, 0.0456, 0.6995], ["O", "4f", 0.3023, 0.0493, 0.2119]], "relaxed_in": "r²SCAN+U (U = 2.3 eV on Co)", "starting_structure": "a calculated one from the Open Quantum Materials Database"}, "values": {"band_gap_eV": 3.05, "gap_type": "indirect", "least_direct_gap_eV": 3.1, "sizes_of_the_largest_moments_within_atomic_spheres_μB": {"Co": 3.07}}, "ground_state": {"method": "r²SCAN+U", "program": "dft", "energy_above_hull_meV_per_atom": 39, "band_gap_eV": 1.87, "magnetic_order": "antiferromagnetic", "kind_of_order_is_decided_in_this_method": false}, "run_times": {"this_property": ["HSE06 single point with band energies (40 atoms, 16 k-points, bands at 7 k-points, spin-polarised): 89 s on 32 vCPUs (AMD EPYC)."]}}